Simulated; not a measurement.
{"series": "Loss of X from AlX as a radical, in the gas", "what_changes": "the ligand X", "about": "These values are gathered from the members' own records, and the series may have further members that aren't given here. A pair of members is compared in the methods that have both. The methods disagree on it if two put it in opposite orders, each by more than any stated margin, and it's otherwise too close to tell if one is within that margin. Signs are counted likewise. A percentage is null where the mean size is within the margin. Agreement between methods doesn't show that they're right.", "quantities": [{"quantity": "the reaction's enthalpy at 298 K, in kJ/mol", "methods_and_checks": ["Single points, in Gaussian bases, on PBE0-D3(BJ) structures, with shared vibrational and spin–orbit terms. CCSD(T) is in a triple-zeta basis, with MP2's correction to quadruple zeta. A member may never have been made. The check that follows covers only the members that are marked as within it. On 36 measured main-group bond enthalpies (nearly all to H, halogens or alkyls, and none of them to Ga or In), ωB97M-V is off by a mean of 10 kJ/mol (3.1%), and passes the marks that were set beforehand."], "members": [{"member": "AlH (X = H)", "ωB97M-V": 306.5, "PBE0-D3(BJ)": 283.7, "r²SCAN-D4": 286.2, "ωB97M(2)": 302.7, "CCSD(T)": 300.5}, {"member": "AlMe (X = Me)", "ωB97M-V": 308.2, "PBE0-D3(BJ)": 290.9, "r²SCAN-D4": 278.1, "ωB97M(2)": 304.6, "CCSD(T)": 295.3}, {"member": "AlEt (X = Et)", "ωB97M-V": 278.2, "PBE0-D3(BJ)": 260.4, "r²SCAN-D4": 246.3, "ωB97M(2)": 276.8, "CCSD(T)": 269.1}, {"member": "AlF (X = F)", "ωB97M-V": 680.3, "PBE0-D3(BJ)": 650.6, "r²SCAN-D4": 662.4, "ωB97M(2)": 674.0, "CCSD(T)": 669.6}, {"member": "AlCl (X = Cl)", "ωB97M-V": 516.8, "PBE0-D3(BJ)": 497.5, "r²SCAN-D4": 501.5, "ωB97M(2)": 508.2, "CCSD(T)": 496.8}, {"member": "AlBr (X = Br)", "ωB97M-V": 439.8, "PBE0-D3(BJ)": 432.0, "r²SCAN-D4": 435.9, "ωB97M(2)": 442.3, "CCSD(T)": 432.3}, {"member": "AlI (X = I)", "ωB97M-V": 355.4, "PBE0-D3(BJ)": 353.6, "r²SCAN-D4": 352.1, "ωB97M(2)": 361.2, "CCSD(T)": 351.4}, {"member": "Al(NMe2) (X = NMe2, dimethylamido)", "ωB97M-V": 373.1, "PBE0-D3(BJ)": 353.7, "r²SCAN-D4": 347.4, "ωB97M(2)": 375.0, "CCSD(T)": 368.3}, {"member": "Al(OH) (X = OH, hydroxo)", "ωB97M-V": 553.3, "PBE0-D3(BJ)": 526.6, "r²SCAN-D4": 532.1, "ωB97M(2)": 550.0, "CCSD(T)": 541.4}], "agreement": {"margin": 4.0, "all methods": {"on_each_member's_sign": {"agree": 9, "disagree": 0}, "on_each_pair's_order": {"agree": 34, "disagree": 2}}, "PBE0-D3(BJ) against ωB97M-V": {"on_each_member's_sign": {"agree": 9, "disagree": 0}, "on_each_pair's_order": {"agree": 34, "disagree": 0, "too_close_to_tell": 2}, "mean_difference": -18.1, "mean_absolute_difference_as_percent_of_the_mean_size": 4.3, "mean_absolute_difference_in_changes_between_members_as_percent_of_their_mean_size": 6.3}, "r²SCAN-D4 against ωB97M-V": {"on_each_member's_sign": {"agree": 9, "disagree": 0}, "on_each_pair's_order": {"agree": 34, "disagree": 1, "too_close_to_tell": 1}, "mean_difference": -18.8, "mean_absolute_difference_as_percent_of_the_mean_size": 4.4, "mean_absolute_difference_in_changes_between_members_as_percent_of_their_mean_size": 7.6}, "ωB97M(2) against ωB97M-V": {"on_each_member's_sign": {"agree": 9, "disagree": 0}, "on_each_pair's_order": {"agree": 35, "disagree": 0, "too_close_to_tell": 1}, "mean_difference": -1.87, "mean_absolute_difference_as_percent_of_the_mean_size": 1.0, "mean_absolute_difference_in_changes_between_members_as_percent_of_their_mean_size": 3.4}, "CCSD(T) against ωB97M-V": {"on_each_member's_sign": {"agree": 9, "disagree": 0}, "on_each_pair's_order": {"agree": 35, "disagree": 0, "too_close_to_tell": 1}, "mean_difference": -9.66, "mean_absolute_difference_as_percent_of_the_mean_size": 2.3, "mean_absolute_difference_in_changes_between_members_as_percent_of_their_mean_size": 3.6}}}, {"quantity": "the length of the bond that breaks, in Å", "methods_and_checks": ["Relaxed in PBE0-D3(BJ), in the DFT code. On 33 measured gas-phase bond lengths, PBE0-D3(BJ) is off by a mean of 0.009 Å (0.5%), and passes the marks that were set beforehand."], "members": [{"member": "AlH (X = H)", "PBE0-D3(BJ)": 1.665}, {"member": "AlMe (X = Me)", "PBE0-D3(BJ)": 1.987}, {"member": "AlEt (X = Et)", "PBE0-D3(BJ)": 1.998}, {"member": "AlF (X = F)", "PBE0-D3(BJ)": 1.666}, {"member": "AlCl (X = Cl)", "PBE0-D3(BJ)": 2.147}, {"member": "AlBr (X = Br)", "PBE0-D3(BJ)": 2.313}, {"member": "AlI (X = I)", "PBE0-D3(BJ)": 2.556}, {"member": "Al(NMe2) (X = NMe2, dimethylamido)", "PBE0-D3(BJ)": 1.804}, {"member": "Al(OH) (X = OH, hydroxo)", "PBE0-D3(BJ)": 1.678}]}]}